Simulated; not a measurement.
{"material": "amorphous Cu₆₇Ta₂₈Si₅", "family": "amorphous metals", "design": {"base": "Cu", "second": "Si", "second_percent": 5, "third": "Ta", "third_percent": 28, "fourth": null, "fourth_percent": 0}, "nominal_atomic_percent": {"Cu": 67.0, "Si": 5.0, "Ta": 28.0}, "method": "One cell of this glass, which learned potentials quenched from the melt and DFT then relaxed. One cell's values scatter about the glass's. So fast a quench leaves more disorder than a real glass has, and the composition may really crystallise or unmix. VASP then calculated the cells in r²SCAN at one k-point, without spin. A cell counts as relaxed if no force is over 0.15 eV/Å. For the moduli, our DFT code relaxed the atoms of this cell further, to a tolerance of 0.01 eV/Å, in r²SCAN at one k-point, at VASP's volume and with spin treated as in VASP. No atom moved by more than 0.11 Å. Our DFT code then relaxed the atoms again under each of six strains, at ±1%. A cell gives no moduli if an atom then moves by over 0.15 Å. One k-point is coarse for a metal, so a finer mesh could move the moduli either way. The moduli are Voigt's averages, an upper bound. Neighbours are counted within the mean of their solid-angle shells, and their means are over the atoms. The mean bond length averages each kind of bond's median. The formation energy is from the elements' crystals and molecules, whose runs had their own cutoff and k-meshes, with no correction.", "check_against_measurements": {"summary": "Against measurements on amorphous metals, this method's mean error, and its root-mean-square error in a change, were: density 3% high and 9% (31 cases); Young's modulus 9% low and 17% (58 cases, and 2 with no value). Over amorphous materials of all sorts, they were 1% high and 2% for 50 bond lengths, and 1% high and 13% for 53 coordination numbers. No formation energy or thermal conductivity was compared. Magnetisations were compared almost only for alloys rich in Fe, Co and Ni. The spins start parallel, so a dilute alloy can keep a moment here and really be no ferromagnet, as Co₄₅Y₅₅ did, with 0.12 T. Moduli for which DFT relaxed the atoms under strain, as here, weren't compared with measurements. In those that were, a learned potential proposed how the atoms shift, which relaxes them less fully, and so gives stiffer values. So this record's method is probably further below measured moduli, on average, than that comparison shows.", "properties": {"density": {"bar": "missed, with an error in a change of 9%, against a bar of 5.5% and 80% for predicting no change", "least_change_taken_as_resolved": "10%"}, "Young's modulus": {"bar": "unchecked", "least_change_taken_as_resolved": "22%"}}}, "atoms_in_the_cell": {"Cu": 66, "Si": 5, "Ta": 28}, "density_g_per_cm3": 11.537, "youngs_modulus_gpa": 105.288, "mean_coordination": 12.303, "mean_bond_length_angstrom": 2.669, "formation_energy_ev_per_atom": 0.107, "bulk_modulus_gpa": 167.556, "shear_modulus_gpa": 37.73, "failures": [], "structure_from_the_learned_potential": {"cubic_cell_side_angstrom": 11.052, "positions_angstrom": {"Cu": [[9.614, 4.248, 5.537], [9.418, 8.63, 5.776], [6.707, 2.458, 3.301], [4.813, 10.533, 6.792], [3.842, 7.856, 3.767], [3.634, 4.643, 6.769], [3.542, 3.546, 8.921], [4.757, 8.274, 10.653], [6.054, 7.208, 4.208], [2.558, 9.617, 7.533], [7.864, 5.017, 7.476], [10.334, 8.776, 10.131], [7.792, 4.499, 9.912], [9.857, 5.865, 9.282], [7.282, 2.118, 10.124], [7.795, 8.836, 3.941], [5.021, 8.134, 6.209], [5.484, 9.773, 4.435], [8.095, 0.111, 3.389], [7.264, 7.323, 6.727], [7.101, 4.271, 1.349], [3.541, 10.132, 2.82], [6.011, 8.628, 8.445], [4.543, 3.507, 2.523], [3.11, 9.757, 5.211], [8.922, 2.124, 4.526], [0.1, 7.29, 5.055], [9.895, 10.788, 1.29], [7.676, 6.849, 9.083], [8.98, 6.992, 0.208], [0.009, 2.293, 5.787], [5.348, 10.643, 0.118], [5.663, 0.3, 2.681], [3.938, 1.776, 7.023], [3.199, 2.518, 0.16], [1.479, 8.692, 3.667], [7.521, 11.016, 0.837], [5.047, 3.197, 5.153], [3.022, 10.928, 0.501], [9.682, 6.395, 6.928], [4.865, 1.53, 9.642], [4.129, 0.9, 4.634], [10.553, 4.16, 7.842], [7.173, 9.677, 6.172], [0.263, 10.314, 8.315], [1.968, 5.69, 8.284], [10.972, 1.72, 8.334], [7.324, 3.734, 5.495], [0.647, 9.583, 5.898], [1.211, 10.58, 2.111], [6.452, 6.479, 0.007], [5.766, 5.566, 6.085], [4.006, 5.358, 4.393], [1.534, 0.371, 4.377], [8.619, 8.827, 1.686], [0.101, 8.612, 1.336], [7.614, 6.62, 2.244], [1.664, 0.696, 6.683], [5.783, 1.917, 1.01], [1.887, 6.082, 3.629], [10.587, 0.954, 3.287], [5.506, 5.752, 8.598], [3.791, 7.546, 8.291], [10.221, 9.5, 3.603], [6.347, 4.879, 3.647], [7.39, 8.989, 10.514]], "Si": [[1.778, 2.982, 7.402], [8.683, 4.321, 3.156], [0.656, 10.627, 10.768], [9.646, 2.789, 10.026], [4.271, 10.213, 9.136]], "Ta": [[9.255, 0.234, 9.743], [8.757, 8.988, 8.163], [0.548, 7.719, 7.856], [9.45, 0.119, 6.452], [10.557, 6.465, 2.663], [5.261, 4.037, 10.738], [0.173, 3.511, 3.304], [8.525, 2.4, 7.518], [8.482, 6.383, 4.687], [0.933, 5.05, 5.888], [2.699, 1.699, 2.485], [2.527, 3.11, 4.771], [6.854, 0.186, 8.367], [2.308, 1.018, 9.241], [1.121, 3.889, 9.934], [5.965, 3.196, 7.797], [5.877, 8.751, 1.953], [0.479, 1.932, 0.727], [9.983, 4.553, 0.783], [6.656, 1.131, 5.648], [2.043, 4.59, 1.516], [2.151, 8.735, 9.963], [2.628, 7.812, 1.494], [0.645, 6.54, 10.889], [3.395, 5.987, 10.432], [2.63, 7.207, 5.982], [8.747, 2.143, 1.587], [4.751, 6.094, 1.903]]}}, "structure_relaxed_by_dft": {"cubic_cell_side_angstrom": 11.06, "positions_angstrom": {"Cu": [[9.675, 4.265, 5.473], [9.426, 8.651, 5.745], [6.71, 2.44, 3.34], [4.821, 10.447, 6.802], [3.847, 7.888, 3.78], [3.637, 4.949, 6.973], [3.556, 3.493, 8.925], [4.709, 8.284, 10.641], [6.048, 7.175, 4.197], [2.541, 9.636, 7.506], [7.901, 5.045, 7.502], [10.232, 8.767, 10.165], [7.861, 4.532, 9.946], [9.942, 5.833, 9.249], [7.299, 2.151, 10.172], [7.768, 8.802, 3.891], [4.99, 8.054, 6.174], [5.472, 9.782, 4.438], [8.034, 0.088, 3.457], [7.295, 7.361, 6.689], [7.16, 4.242, 1.339], [3.556, 10.123, 2.786], [5.967, 8.566, 8.44], [4.598, 3.572, 2.539], [3.047, 9.859, 5.15], [8.916, 2.148, 4.523], [0.069, 7.268, 5.025], [9.877, 10.759, 1.284], [7.774, 6.893, 9.069], [8.981, 6.895, 0.191], [0.036, 2.29, 5.771], [5.269, 10.649, 0.178], [5.655, 0.304, 2.682], [4.013, 1.724, 7.075], [3.228, 2.526, 0.168], [1.469, 8.619, 3.63], [7.479, 11.013, 0.849], [5.088, 3.254, 5.234], [2.917, 10.885, 0.518], [9.721, 6.377, 6.903], [4.881, 1.521, 9.665], [4.15, 0.927, 4.684], [10.577, 4.116, 7.815], [7.213, 9.712, 6.08], [0.263, 10.391, 8.306], [1.739, 5.764, 8.337], [10.997, 1.749, 8.27], [7.374, 3.751, 5.526], [0.618, 9.698, 5.776], [1.193, 10.591, 2.225], [6.469, 6.511, 11.039], [5.85, 5.545, 6.144], [4.08, 5.437, 4.506], [1.5, 0.638, 4.395], [8.592, 8.791, 1.608], [0.156, 8.639, 1.289], [7.6, 6.633, 2.228], [1.743, 0.705, 6.698], [5.777, 1.949, 1.018], [1.938, 6.059, 3.64], [10.463, 0.786, 3.395], [5.557, 5.844, 8.655], [3.718, 7.53, 8.245], [10.186, 9.338, 3.51], [6.424, 4.875, 3.638], [7.342, 8.983, 10.504]], "Si": [[1.846, 2.977, 7.396], [8.788, 4.323, 3.128], [0.614, 10.592, 10.784], [9.684, 2.748, 10.061], [4.216, 10.218, 9.172]], "Ta": [[9.258, 0.247, 9.707], [8.713, 9.06, 8.139], [0.455, 7.866, 7.822], [9.465, 0.16, 6.457], [10.594, 6.446, 2.617], [5.274, 4.095, 10.742], [0.251, 3.385, 3.293], [8.512, 2.42, 7.564], [8.519, 6.402, 4.649], [0.995, 4.997, 5.886], [2.814, 1.708, 2.493], [2.613, 3.191, 4.775], [6.815, 0.122, 8.415], [2.266, 1.014, 9.29], [1.139, 3.836, 9.95], [5.973, 3.228, 7.85], [5.837, 8.741, 1.968], [0.533, 1.865, 0.863], [10.072, 4.498, 0.766], [6.672, 1.139, 5.705], [2.055, 4.593, 1.505], [2.078, 8.709, 9.936], [2.634, 7.741, 1.461], [0.639, 6.514, 10.899], [3.373, 5.979, 10.386], [2.518, 7.346, 5.959], [8.791, 2.11, 1.624], [4.769, 6.113, 1.914]]}}, "run_times": ["tight r²SCAN relaxation in our DFT code, 6 runs (99 to 101 atoms): 43 to 116 s each on 16 vCPUs (AMD EPYC, Intel Xeon).", "r²SCAN relaxations in our DFT code at a strain of each sign, 25 runs (99 to 101 atoms): 73 to 178 s each on 16 vCPUs (AMD EPYC, Intel Xeon)."]}